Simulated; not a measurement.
{"formula": "Hf6ZrTi", "space_group": "Amm2", "property": "electric field gradients and quadrupole couplings", "method": {"name": "r²SCAN", "program": "dft", "known_error": "In our tests on 74 crystals, 83 quadrupole couplings of various elements lay typically 10% from the measured ones, and within 25% four times in five, though small ones can be far off."}, "notes": ["The gradients are for atoms at rest. Vzz is the tensor's principal value of largest size. A coupling is the size of eQVzz/h, for the isotope's tabulated quadrupole moment Q (Stone, IAEA, INDC(NDS)-0833, 2021). A site's number counts its element's sites in the structure's order.", "Spin–orbit coupling is left out, which can move the gradients at and beside Hf. In our tests it moved some heavy elements' by next to nothing, and Bi's in Bi₂Se₃ by over half."], "caution": "Some of these results are doubtful; see the notes after them.", "values": {"sites": {"Hf1": {"Vzz_1e21_V_per_m2": 10.2, "asymmetry": 0.19, "isotope": "177Hf", "quadrupole_coupling_size_MHz": 828, "highest_NQR_line_MHz": 177}, "Hf2": {"Vzz_1e21_V_per_m2": 9.32, "asymmetry": 0.01, "isotope": "177Hf", "quadrupole_coupling_size_MHz": 759, "highest_NQR_line_MHz": 163}, "Hf3": {"Vzz_1e21_V_per_m2": 7.52, "asymmetry": 0.27, "isotope": "177Hf", "quadrupole_coupling_size_MHz": 612, "highest_NQR_line_MHz": 130}, "Hf4": {"Vzz_1e21_V_per_m2": 10.7, "asymmetry": 0.02, "isotope": "177Hf", "quadrupole_coupling_size_MHz": 875, "highest_NQR_line_MHz": 187}, "Zr": {"Vzz_1e21_V_per_m2": 4.32, "asymmetry": 0.11, "isotope": "91Zr", "quadrupole_coupling_size_MHz": 18.4, "highest_NQR_line_MHz": 5.5}, "Ti": {"Vzz_1e21_V_per_m2": 1.61, "asymmetry": 0.07, "Vzz_axis": "along a", "isotope": "49Ti", "quadrupole_coupling_size_MHz": 9.59, "highest_NQR_line_MHz": 2.05}}}, "structure": {"cell": {"a": 5.013, "b": 6.347, "c": 11.012}, "sites": [["Hf", "2a", 0, 0, 0], ["Hf", "2b", 0.5, 0, 0.1654], ["Hf", "4d", 0, 0.2465, 0.7489], ["Hf", "4e", 0.5, 0.2481, 0.9164], ["Zr", "2a", 0, 0, 0.503], ["Ti", "2b", 0.5, 0, 0.6679]], "relaxed_in": "r²SCAN", "starting_structure": "a calculated one from the Alexandria database"}, "ground_state": {"method": "r²SCAN", "program": "dft", "energy_above_hull_meV_per_atom": 33, "magnetic_order": "none"}, "notes_on_the_results": {"notes": ["At Hf1, Hf2, Hf3, Hf4 and Zr, a coarser mesh of k-points may change the gradient by up to a quarter, or by 0.04 × 10²¹ V/m² where it is small."]}, "run_times": {"this_property": ["r²SCAN single point with electric field gradients, 2 runs (8 atoms): 47 s (1,100 k-points) and 78 s (2,400 k-points) on 16 vCPUs (Intel Xeon)."]}}